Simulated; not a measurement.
{"formula": "K2O2", "space_group": "Cmce", "property": "an error bar on a formation energy", "method": {"name": "BEEF-vdW's ensemble, starting from the crystal as relaxed in r²SCAN", "program": "VASP 6.6.1", "settings": {"compare": "elements"}, "run_in": "BEEF-vdW", "as_run": ["Energies in BEEF-vdW, by VASP. Each spread is one standard deviation over its ensemble of functionals, with the structures and densities held.", "The crystal was relaxed again in BEEF-vdW, and its volume grew by 8.1%."], "by_quantity": ["formation energy: BEEF-vdW, with its ensemble's spread"], "in_general": "The crystal, its elements and competing phases are relaxed in BEEF-vdW, which has an ensemble of variants (Wellendorff et al., 2012). All variants are GGAs with the same dispersion, so their spread misses shared errors. Of our 124 nonmagnetic compounds, 65% had a measured enthalpy within one spread. BEEF-vdW's formation enthalpies averaged 0.18 eV per atom too shallow for insulators, 0.12 for carbides, nitrides and borides, and about right for intermetallics. VASP gives the energies, their parts, forces and stresses, and ASE makes the ensemble's members from the parts. Our own scripts step the structures to their minima, take differences between phases, and work out the members' spread and shares."}, "notes": ["Energies in BEEF-vdW, by VASP. Each spread is one standard deviation over its ensemble of functionals, with the structures and densities held.", "It wasn't set against any competing phase."], "caution": "Some of these results are doubtful; see the notes after them.", "values": {"formation_energy_in_BEEF-vdW_in_eV_per_atom": "-1.099 (relaxed again to a volume 8% larger than its ground state's)", "spread_of_the_formation_energy_over_BEEF-vdW's_ensemble_in_eV_per_atom": "0.223 (relaxed again to a volume 8% larger than its ground state's)"}, "structure": {"cell": {"a": 6.694, "b": 6.961, "c": 6.45}, "sites": [["K", "8e", 0.25, 0.159, 0.25], ["O", "8f", 0, 0.0874, 0.5687]], "relaxed_in": "r²SCAN", "starting_structure": "a measured one from the Crystallography Open Database"}, "notes_on_the_results": {"notes": ["The crystal was relaxed again in BEEF-vdW, and its volume grew by 8.1%.", "Formation energy: −1.099 eV per atom, with a spread of 0.223, from bcc K (space group Im-3m) and O₂ molecules.", "In BEEF-vdW the crystal relaxed again to a volume 8% larger than its ground state's. So a difference from a value for the ground state's structure may be partly the structure's."], "on_the_method": {"uncertainty_of_the_calculation": {"formation energy": "0.22 eV per atom"}}}, "run_times": {"this_calculation": ["VASP, BEEF-vdW single point, 2 runs (8 atoms): 22 s (32 k-points, light settings) and 55 s (144 k-points) on 16 vCPUs (AMD EPYC).", "The learned potential PET-OMat, finite-difference Hessian to precondition DFT's relaxation (8 atoms): 10 s on 4 vCPUs (AMD EPYC).", "VASP, BEEF-vdW relaxation (8 atoms, 32 k-points, 4 steps): 98 s on 16 vCPUs (AMD EPYC).", "VASP, BEEF-vdW single point with its error ensemble, 3 runs: from 21 s (1 atom, 12×12×12 k-mesh) to 4.4 min (2 atoms, 1 k-point, spin-polarised) on 16 vCPUs, summing to 5.7 min.", "Together these used 2.3 vCPU-hours."]}}